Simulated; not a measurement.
{"formula": "V5RhIr4", "space_group": "P4/mmm", "property": "magnetocrystalline anisotropy and orbital moments", "method": {"name": "r²SCAN with spin–orbit coupling, in the projected form, by second variation, summed by tetrahedra", "program": "dft", "known_error": "On 20 ferromagnetic metals in our tests, given their measured structures and orders, it had the measured easy direction for 16 and the anisotropy constant within a factor of two for 10, but another order can reverse its sign. r²SCAN has no unique form for spins that can tilt. On 60 random magnets with small cells, in the DFT code but with smearing, older PAW data and coarser k-meshes, the spin–orbit part in its multicollinear form, which we trust less, differed from the projected form's by a median of 21%, and had the other sign for 6. In the projected form, second variation came within 10% of self-consistent runs for 56 of the 58 of those that had both."}, "notes": ["The anisotropy field is 2K/M, the magnetic hardness is √(K/μ₀M²), and the bound on the energy product is for a coercivity as large as that field.", "With so heavy an element, second variation can be a third off a self-consistent result.", "The anisotropy is for 0 K, and includes the dipolar energy. We haven't tested the orbital moments against measurements.", "An element's sites are numbered as they come in the structure.", "The remaining notes are on the crystal's structure and ground state.", "r²SCAN can give a metal moments that are too large, or that the real one lacks, and can choose the wrong order."], "caution": "The crystal's structure or ground state is in some doubt; see the notes after the results.", "structure": {"cell": {"a": 2.75, "c": 18.088}, "sites": [["V", "1a", 0, 0, 0], ["V", "2g", 0, 0, 0.2004], ["V", "2g", 0, 0, 0.4], ["Rh", "1d", 0.5, 0.5, 0.5], ["Ir", "2h", 0.5, 0.5, 0.0995], ["Ir", "2h", 0.5, 0.5, 0.3017]], "relaxed_in": "r²SCAN", "starting_structure": "a calculated one from the Alexandria database"}, "values": {"anisotropy_constant_MJ_per_m3": 0.39, "anisotropy_energy_meV_per_magnetic_atom": 0.11, "easy_axis": "c", "direction_is_clear_of_the_k_point_error": true, "anisotropy_field_T": 4.1, "magnetic_hardness_parameter": 2.94, "bound_on_the_energy_product_kJ_per_m3": 11, "spin_magnetisation_T": 0.24, "orbital_moments_μB": {"spins along c": {"V1": 0.049, "V2": 0.005, "V3": 0.026, "Rh": 0.001, "Ir1": -0.004, "Ir2": -0.002}, "spins along a": {"V1": 0.016, "V2": -0.009, "V3": 0.005, "Rh": 0.007, "Ir1": 0.011, "Ir2": 0.009}}}, "ground_state": {"method": "r²SCAN", "program": "dft", "energy_above_hull_meV_per_atom": 49, "magnetic_order": "ferromagnetic", "kind_of_order_is_decided_in_this_method": false}, "notes_on_the_results": {"notes": ["Spin–orbit coupling is added to the collinear state by second variation. In r²SCAN the spin moments within atomic spheres are V1 0.80, V2 0.09, V3 0.84, Rh −0.05 μB.", "The easy axis is c. Spins at right angles to it, along a, cost 0.112 meV per magnetic atom more, so K = 0.392 MJ/m³, to within about 0.085 from the k-points and how they are summed.", "In meV per magnetic atom, the energy along a less that along c is made of +0.128 from spin–orbit coupling in second variation with smearing, −0.007 from removing the smearing and −0.009 from the dipolar fields between the atoms (without a sample's shape). Half the change in each element's spin–orbit energy is V −0.040, Rh −0.005, Ir +0.102. That splits what two elements cause together equally between them, and would add up to the first part if second order were exact. Here the shares add up to +0.057, which is far from it, so they are at best a rough guide to which element causes the anisotropy.", "Orbital moments are means over a site's atoms, projected on orthogonalised (Löwdin) atomic orbitals, in second variation, and positive where parallel to the atom's spin.", "The dipolar part is summed over the spin density of the run without spin–orbit coupling. It leaves out each atom's field on itself, taking an atom to be all the points that lie nearest to it.", "In its projected form, r²SCAN sees the spin density only along the direction that is being tested, so a tilt of the spins away from that direction has no exchange field.", "By the DFT code's own check, second variation's spin–orbit part may be off even in sign, through terms of higher order in the coupling or too coarse a k-mesh.", "The finest k-mesh has 8,748 points. The directions' energies are summed on it by tetrahedra, which have no smearing but converge more slowly with the k-mesh. The density, the spin and orbital moments and the elements' shares have a Gaussian smearing of 0.1 eV. The PAW data and the cutoff, of 627 eV, are the defaults of the DFT code.", "The remaining notes are on the crystal's structure and ground state.", "The magnetic order is undecided, since the lowest states are too close to rank with confidence."]}, "run_times": {"this_property": ["r²SCAN single point (10 atoms, 324 k-points, spin-polarised): 54 s on 4 vCPUs (Intel Xeon).", "NumPy and SciPy, dipolar sum over the spin density: 9 s on 4 vCPUs (Intel Xeon).", "r²SCAN single point with force-theorem magnetic anisotropy, continued from the converged state, 3 runs (10 atoms, 324 k-points, spin-polarised): from 1.9 min to 13 min (8,748-point k-mesh for the non-self-consistent bands) on 4 vCPUs (Intel Xeon), summing to 22 min.", "Together these used 92 vCPU-minutes."]}}